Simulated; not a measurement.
{"material": "amorphous Al₀.₆Hf₀.₄O₁.₂₄N₀.₃₁ on GaN", "family": "amorphous insulators on GaN and silicon carbide", "design": {"channel": "GaN", "host": "Al", "guest": "Hf", "share": 0.4, "nitrogen": 0.2}, "what": "one cell of amorphous Al₀.₆Hf₀.₄O₁.₂₄N₀.₃₁", "formula": "Al27Hf18N13O57", "method": "Quenched from the melt with the learned potential PET-MAD, which also gave the vibrations, and relaxed with its cell in r²SCAN (our DFT code). The gap with vibrations is from one snapshot, so its difference from the gap at rest is noisy. A gap is at Γ. It passes over one filled level for every 20 anions, and up to as many empty ones that are spread over fewer than ten atoms. The optical permittivity is from r²SCAN in VASP.", "check_against_measurements": {"summary": "Barriers for holes were compared with 18 photoemission values from three groups, mostly of simple oxides on GaN. A change of insulator within one group's values was 0.63 eV off, against 1.03 eV for predicting no change, but among the metal oxides alone it was hardly better than predicting no change. Barriers for electrons failed the same check (1.6 eV off, no better than no change), and oxynitrides, the interface's own dipole and the other properties are unchecked.", "properties": {"barrier for holes": {"bar": "missed, with an error in a change of 0.63 eV, where 0.5 was allowed and predicting no change gives 1.03", "least_change_taken_as_resolved": "0.65 eV"}}, "failed": {"barrier for electrons": "an error in a change of 1.63 eV, against a bar of 0.50 and 1.60 for predicting no change"}}, "known_limit": "Against 12 measured cases on GaN and SiC, ten of this method's conduction edges were within about 0.8 eV, as often high as low. MgO's was about 3 eV too low, and that of an oxide of Al and Ti 1.5 eV too high. So a change in the barrier for electrons between insulators was no better than predicting none.", "caveats": ["By our own rule, a cell is partly crystallised if its cations' strongest Bragg peak is over half a perfect crystal's. Glassy ones have 0.15 to 0.4 of it, and some lie between.", "The hybrid's gaps of these glasses can miss those of real films by about 2 eV either way. Silica's is 9.9 eV against a measured 8.9 (Afanas'ev and Stesmans, 2000), and MgO's barriers on GaN are 2.3 eV for holes and 0.1 for electrons, against a measured 1.2 and 2.8 (Supardan and colleagues, 2019)."], "quench_ps": 13.8, "partly_crystallised": false, "density_g_cm3": 6.229, "optical_permittivity_zz": 3.809, "gap_ev": {"r2scan": 4.091, "hse06": 4.996, "dielectric_dependent_pbe0": 5.846, "dielectric_dependent_pbe0_with_vibrations": 5.677}, "cations": {"Al": {"anions_around": 4.519, "median_bond_angstrom": 1.839}, "Hf": {"anions_around": 6.556, "median_bond_angstrom": 2.135}}, "largest_force_left_ev_angstrom": 0.034, "structure_from_learned_potential": {"lattice_angstrom": [[11.039, 0.0, 0.0], [0.0, 11.039, 0.0], [0.0, 0.0, 11.039]], "sites_fractional": [["Al", 0.9829, 0.0289, 0.1207], ["O", 0.3636, 0.4411, 0.7276], ["O", 0.8592, 0.4368, 0.2122], ["O", 0.2406, 0.5708, 0.4431], ["O", 0.4749, 0.617, 0.7953], ["O", 0.454, 0.0674, 0.8189], ["Al", 0.8448, 0.099, 0.916], ["Al", 0.1581, 0.1794, 0.2547], ["O", 0.5651, 0.2556, 0.9929], ["Hf", 0.0111, 0.7415, 0.2115], ["N", 0.5624, 0.299, 0.7557], ["O", 0.8048, 0.366, 0.6914], ["Hf", 0.8215, 0.1018, 0.5851], ["Hf", 0.2194, 0.3242, 0.7386], ["O", 0.0592, 0.3782, 0.0562], ["O", 0.207, 0.4485, 0.8979], ["O", 0.0743, 0.3068, 0.3063], ["Hf", 0.561, 0.6604, 0.9567], ["O", 0.3623, 0.2121, 0.6282], ["O", 0.0331, 0.8358, 0.3844], ["Al", 0.7147, 0.4774, 0.2451], ["Al", 0.3317, 0.5468, 0.8522], ["N", 0.5707, 0.1091, 0.2988], ["O", 0.1862, 0.1164, 0.7475], ["Al", 0.461, 0.7577, 0.7127], ["Al", 0.3004, 0.2445, 0.4791], ["O", 0.1748, 0.3209, 0.5366], ["N", 0.5823, 0.9477, 0.0708], ["O", 0.0841, 0.0381, 0.2433], ["O", 0.2159, 0.6682, 0.8569], ["O", 0.6962, 0.9581, 0.6401], ["O", 0.4206, 0.7589, 0.0359], ["O", 0.2525, 0.1332, 0.3757], ["O", 0.8211, 0.7821, 0.2111], ["Al", 0.228, 0.6086, 0.2821], ["Hf", 0.2723, 0.3575, 0.0498], ["O", 0.4061, 0.6118, 0.2904], ["O", 0.1934, 0.9713, 0.5589], ["O", 0.8186, 0.2645, 0.9419], ["Al", 0.9554, 0.4114, 0.717], ["Al", 0.4278, 0.5085, 0.1713], ["O", 0.663, 0.34, 0.3179], ["Hf", 0.753, 0.1467, 0.2934], ["O", 0.0576, 0.5739, 0.3131], ["N", 0.4213, 0.4973, 0.9962], ["O", 0.7582, 0.7968, 0.4633], ["Hf", 0.1991, 0.0963, 0.9377], ["Al", 0.5168, 0.9734, 0.2223], ["O", 0.8681, 0.2334, 0.4186], ["O", 0.2209, 0.1912, 0.1104], ["Al", 0.3056, 0.8373, 0.1208], ["Al", 0.9831, 0.8699, 0.899], ["Al", 0.4718, 0.2199, 0.8692], ["Hf", 0.7083, 0.6432, 0.5656], ["O", 0.5465, 0.7538, 0.567], ["Al", 0.5393, 0.4662, 0.7388], ["N", 0.0125, 0.1143, 0.9752], ["O", 0.0156, 0.6022, 0.0951], ["Hf", 0.6151, 0.9445, 0.4781], ["Al", 0.7253, 0.2821, 0.8024], ["Al", 0.9786, 0.2834, 0.9549], ["O", 0.1036, 0.9062, 0.7962], ["Al", 0.0774, 0.0261, 0.6615], ["O", 0.935, 0.9495, 0.6354], ["O", 0.3301, 0.8146, 0.4302], ["O", 0.2459, 0.4989, 0.168], ["O", 0.9117, 0.5018, 0.853], ["N", 0.1947, 0.7678, 0.2189], ["O", 0.794, 0.1379, 0.7653], ["N", 0.7733, 0.713, 0.7186], ["N", 0.6676, 0.2098, 0.5425], ["O", 0.3271, 0.6881, 0.6391], ["N", 0.6098, 0.484, 0.5823], ["O", 0.358, 0.9459, 0.2296], ["O", 0.9559, 0.4052, 0.5375], ["O", 0.0368, 0.3013, 0.8051], ["Al", 0.5133, 0.2672, 0.3043], ["N", 0.5702, 0.8182, 0.8324], ["Hf", 0.7556, 0.8911, 0.0674], ["Hf", 0.9389, 0.8018, 0.5343], ["Hf", 0.3431, 0.0262, 0.6633], ["O", 0.7783, 0.0172, 0.4188], ["O", 0.9701, 0.715, 0.8785], ["Hf", 0.0679, 0.5673, 0.9282], ["Hf", 0.7505, 0.3636, 0.5078], ["O", 0.5867, 0.851, 0.3134], ["O", 0.6923, 0.5962, 0.3515], ["O", 0.0056, 0.1515, 0.5778], ["O", 0.4233, 0.3458, 0.1961], ["O", 0.7372, 0.7017, 0.9856], ["O", 0.9967, 0.8741, 0.0668], ["O", 0.8989, 0.6216, 0.5179], ["O", 0.0884, 0.7249, 0.6137], ["Al", 0.0239, 0.2746, 0.4683], ["Al", 0.5207, 0.2689, 0.5935], ["O", 0.6435, 0.4943, 0.8814], ["N", 0.8211, 0.0561, 0.1419], ["Hf", 0.4648, 0.9252, 0.9337], ["N", 0.308, 0.2453, 0.8981], ["Al", 0.5698, 0.4105, 0.0022], ["O", 0.6033, 0.5083, 0.1322], ["Al", 0.7111, 0.749, 0.3172], ["Al", 0.8245, 0.6413, 0.8586], ["Hf", 0.0766, 0.5547, 0.5266], ["Al", 0.2028, 0.7699, 0.7285], ["N", 0.8233, 0.9318, 0.8938], ["O", 0.282, 0.9473, 0.9997], ["O", 0.1, 0.4906, 0.6959], ["O", 0.4584, 0.0062, 0.535], ["Al", 0.7207, 0.8652, 0.7702], ["Hf", 0.2124, 0.9268, 0.3628], ["O", 0.4433, 0.3046, 0.4448], ["Hf", 0.3984, 0.6641, 0.4727], ["Al", 0.0147, 0.4496, 0.2042], ["O", 0.3427, 0.8676, 0.7584]]}, "structure_after_r2scan": {"lattice_angstrom": [[11.033, 0.139, 0.039], [0.139, 11.212, -0.16], [0.039, -0.16, 10.857]], "sites_fractional": [["Al", 0.9862, 0.0236, 0.1215], ["O", 0.3611, 0.4346, 0.7236], ["O", 0.8576, 0.4582, 0.2082], ["O", 0.2335, 0.5957, 0.449], ["O", 0.4806, 0.6014, 0.7952], ["O", 0.4395, 0.0552, 0.8126], ["Al", 0.8296, 0.0992, 0.9539], ["Al", 0.1583, 0.1819, 0.2505], ["O", 0.5746, 0.2466, 0.9667], ["Hf", 0.0108, 0.7372, 0.2135], ["N", 0.5531, 0.2786, 0.7315], ["O", 0.808, 0.3099, 0.7011], ["Hf", 0.8097, 0.1182, 0.6452], ["Hf", 0.2184, 0.3217, 0.7374], ["O", 0.0637, 0.3714, 0.0578], ["O", 0.208, 0.4456, 0.8978], ["O", 0.078, 0.3142, 0.2998], ["Hf", 0.5636, 0.6412, 0.9584], ["O", 0.3398, 0.202, 0.6228], ["O", 0.0309, 0.8374, 0.3872], ["Al", 0.7118, 0.4875, 0.2491], ["Al", 0.3333, 0.5398, 0.8523], ["N", 0.581, 0.1136, 0.2934], ["O", 0.179, 0.1081, 0.7413], ["Al", 0.4639, 0.741, 0.7148], ["Al", 0.2939, 0.2506, 0.4748], ["O", 0.1653, 0.3322, 0.5298], ["N", 0.5834, 0.9484, 0.066], ["O", 0.0828, 0.0436, 0.2466], ["O", 0.2189, 0.6604, 0.8603], ["O", 0.7017, 0.9676, 0.6441], ["O", 0.4311, 0.751, 0.0365], ["O", 0.2543, 0.1385, 0.3694], ["O", 0.8206, 0.7793, 0.2084], ["Al", 0.224, 0.6061, 0.2859], ["Hf", 0.2655, 0.3518, 0.0466], ["O", 0.4047, 0.6186, 0.2935], ["O", 0.1752, 0.9903, 0.5388], ["O", 0.8251, 0.2687, 0.9631], ["Al", 0.9437, 0.4004, 0.7176], ["Al", 0.4229, 0.5093, 0.1742], ["O", 0.6587, 0.355, 0.3252], ["Hf", 0.7663, 0.1503, 0.2894], ["O", 0.0589, 0.5729, 0.3111], ["N", 0.4155, 0.4936, 0.9983], ["O", 0.7583, 0.8139, 0.466], ["Hf", 0.2005, 0.0791, 0.9287], ["Al", 0.5172, 0.9794, 0.2205], ["O", 0.8701, 0.2665, 0.3844], ["O", 0.2272, 0.1862, 0.1068], ["Al", 0.3128, 0.8292, 0.1226], ["Al", 0.9883, 0.8699, 0.9036], ["Al", 0.4649, 0.2075, 0.8507], ["Hf", 0.7145, 0.6441, 0.5565], ["O", 0.5444, 0.7316, 0.5681], ["Al", 0.5364, 0.444, 0.7263], ["N", 0.0168, 0.1071, 0.9772], ["O", 0.0293, 0.6, 0.0881], ["Hf", 0.6442, 0.9821, 0.466], ["Al", 0.6991, 0.2879, 0.8412], ["Al", 0.983, 0.2729, 0.9598], ["O", 0.1222, 0.8988, 0.8243], ["Al", 0.069, 0.06, 0.6359], ["O", 0.9414, 0.9715, 0.6508], ["O", 0.3382, 0.8591, 0.4673], ["O", 0.2556, 0.4826, 0.187], ["O", 0.8962, 0.5092, 0.836], ["N", 0.1996, 0.7659, 0.2257], ["O", 0.7463, 0.1278, 0.8163], ["N", 0.7941, 0.7332, 0.7016], ["N", 0.679, 0.1839, 0.5246], ["O", 0.3273, 0.6795, 0.6439], ["N", 0.6429, 0.4865, 0.5975], ["O", 0.3613, 0.9393, 0.234], ["O", 0.9369, 0.4158, 0.547], ["O", 0.0358, 0.302, 0.8089], ["Al", 0.5222, 0.2697, 0.303], ["N", 0.5734, 0.8051, 0.8284], ["Hf", 0.7541, 0.8827, 0.0641], ["Hf", 0.9338, 0.8148, 0.5474], ["Hf", 0.3355, 0.0099, 0.6395], ["O", 0.8078, 0.0229, 0.3986], ["O", 0.9768, 0.7164, 0.8763], ["Hf", 0.064, 0.5617, 0.9107], ["Hf", 0.7472, 0.3508, 0.5129], ["O", 0.5913, 0.8681, 0.3159], ["O", 0.6881, 0.6122, 0.3541], ["O", 0.985, 0.1764, 0.5717], ["O", 0.4525, 0.3448, 0.1768], ["O", 0.7375, 0.6921, 0.9747], ["O", 0.001, 0.8698, 0.0743], ["O", 0.9072, 0.6382, 0.5014], ["O", 0.0855, 0.7319, 0.6256], ["Al", 0.0136, 0.2922, 0.4589], ["Al", 0.5143, 0.2088, 0.5815], ["O", 0.6344, 0.451, 0.8812], ["N", 0.8215, 0.0559, 0.1274], ["Hf", 0.4669, 0.9182, 0.9289], ["N", 0.3035, 0.2382, 0.8923], ["Al", 0.5528, 0.3943, 0.0189], ["O", 0.6015, 0.5149, 0.1307], ["Al", 0.7113, 0.7614, 0.3209], ["Al", 0.8328, 0.6569, 0.8425], ["Hf", 0.0726, 0.5649, 0.5351], ["Al", 0.2037, 0.7697, 0.7421], ["N", 0.8259, 0.9256, 0.8978], ["O", 0.2897, 0.9392, 0.0047], ["O", 0.0897, 0.4905, 0.7026], ["O", 0.4845, 0.0469, 0.5469], ["Al", 0.7195, 0.8689, 0.77], ["Hf", 0.2046, 0.9305, 0.3559], ["O", 0.4445, 0.2918, 0.4455], ["Hf", 0.3886, 0.6929, 0.4714], ["Al", 0.0133, 0.452, 0.2015], ["O", 0.3449, 0.8639, 0.7464]]}, "run_times": ["r²SCAN and HSE06 on the channel's crystal in our DFT code (4 atoms): 11 s on 16 vCPUs (Intel Xeon).", "melt, quench and vibrations of the glass with PET-MAD, 6 runs (115 atoms): 997 to 3,422 s each on 4 vCPUs (AMD EPYC, Intel Xeon).", "r²SCAN relaxation of the glass in our DFT code, 6 runs (115 atoms): 173 to 514 s each on 16 vCPUs (AMD EPYC, Intel Xeon).", "levels of the glass in our DFT code, once with HSE06 and twice with dielectric-dependent PBE0, 6 runs (115 atoms): 279 to 672 s each on 16 vCPUs (AMD EPYC, Intel Xeon).", "melt and quench of the insulator on the channel with PET-MAD, 10 runs (296 atoms): 812 to 3,243 s each on 16 vCPUs (AMD EPYC, Intel Xeon).", "r²SCAN relaxation of the stack in our DFT code, 10 runs (386 atoms): 370 to 688 s each on 16 vCPUs (AMD EPYC, Intel Xeon)."]}